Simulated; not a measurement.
{"formula": "Ag14GaSn", "space_group": "Amm2", "property": "relaxed structure and formation energy", "method": {"name": "r²SCAN", "program": "dft", "known_error": "On alloys and other crystals with few anions or none in our tests, it missed measured formation enthalpies by 0.05 eV per atom and volumes by 1.5% on average. Its competing phases and elements may have used any of our builds. Put on one zero, their energies agreed within 0.13 meV per atom in nine of ten, but about one magnetic run in fifty ended in another state."}, "notes": ["A learned potential took the relaxation's first steps, and DFT finished it. No distortion of lower symmetry was looked for, except any that an order of spins or orbitals brings, so the crystal may be unstable against one.", "The values with spin–orbit coupling rest on a further run, with no atom moved. All the others leave it out.", "The hull is built from a list of measured and predicted phases of these elements, in the same method. Most of those were relaxed by a learned potential and then loosely by DFT, which in a few left the potential's cell as it was.", "In our tests the cohesive energies of 22 transition metals missed by 0.4 eV per atom on average, and a compound carries its elements' errors in proportion.", "The states at the Fermi level are averaged over about 0.1 eV.", "A label such as Ag1 counts that element's sites, in the structure's order.", "The formation energy is relative to fcc Ag, α-Ga and grey Sn.", "Our list of phases has no other structure of this formula, so none was compared.", "r²SCAN puts grey tin, the reference for Sn, about 0.1 eV per atom too far below white tin, the metal (against the real difference in Mehl et al., arXiv:2010.07168). So a metal's formation energy can be about 0.1 eV too high for each Sn atom, as our fit to measured intermetallics also finds, with a wide scatter. That changes its energy above the hull only where elemental Sn is a competing phase."], "values": {"formation_energy_eV_per_atom": 0.021, "energy_above_hull_meV_per_atom": 25, "cohesive_energy_eV_per_atom": 2.87, "band_gap_eV": 0.0, "states_at_fermi_level_per_eV_per_atom": 0.26, "unenhanced_sommerfeld_coefficient_mJ_per_K2_per_mol_of_atoms": 0.61, "density_g_per_cm3": 9.99, "volume_Å3_per_atom": 17.64, "magnetic_order": "none", "formation_energy_with_spin_orbit_eV_per_atom": 0.021, "band_gap_with_spin_orbit_eV": 0.0, "states_at_fermi_level_with_spin_orbit_per_eV_per_atom": 0.26, "dimensions_of_bonding": 3, "is_polar": true, "nearest_neighbours_Å": {"Ag–Ag": 2.88, "Ag–Ga": 2.88, "Ag–Sn": 2.92}, "neighbours": {"Ag1, Ag2 and Ag5": "12 Ag at 2.88 to 2.95 Å [anticuboctahedron]", "Ag3": "11 Ag at 2.88 to 2.96 Å and 1 Sn at 2.95 Å [cuboctahedron]", "Ag4": "1 Ga at 2.88 Å and 11 Ag (4 at 2.91, 5 at 2.93 and 2 at 2.94 Å) [cuboctahedron]", "Ag6": "2 Ga at 2.92 and 2.93 Å, 8 Ag (3 at 2.92, 2 at 2.93 and 3 at 2.96 Å) and 2 Sn at 2.92 and 2.93 Å [anticuboctahedron]", "Ag7": "10 Ag at 2.88 to 2.97 Å, 1 Ga at 2.95 Å and 1 Sn at 2.96 Å [cuboctahedron]", "Ga": "10 Ag at 2.88 to 2.95 Å and 2 Sn at 2.94 Å [anticuboctahedron]", "Sn": "10 Ag at 2.92 to 2.96 Å and 2 Ga at 2.94 Å [anticuboctahedron]"}, "lowest_mixture_of_other_formulas": [{"formula": "Ag", "share_of_atoms": 0.656}, {"formula": "Ag7Ga2", "space_group": "P-62m", "share_of_atoms": 0.281, "formation_energy_eV_per_atom": -0.014, "structure_is_by_analogy": true}, {"formula": "Sn", "share_of_atoms": 0.062}], "energy_above_that_mixture_meV_per_atom": 25}, "structure": {"cell": {"a": 9.506, "b": 5.876, "c": 10.105}, "sites": [["Ag", "2a", 0, 0, 0], ["Ag", "2a", 0, 0, 0.5005], ["Ag", "4c", 0.2452, 0, 0.1667], ["Ag", "4c", 0.2507, 0, 0.6685], ["Ag", "4d", 0, 0.2488, 0.7497], ["Ag", "4e", 0.5, 0.2482, 0.0816], ["Ag", "8f", 0.2468, 0.247, 0.9183], ["Ga", "2b", 0.5, 0, 0.8304], ["Sn", "2b", 0.5, 0, 0.3326]], "relaxed_in": "r²SCAN", "before_relaxation": {"source": "a calculated one from the Alexandria database", "space_group": "Amm2", "cell": {"a": 9.524, "b": 5.948, "c": 10.304}, "sites": [["Ag", "2a", 0, 0, 0], ["Ag", "2a", 0, 0, 0.5003], ["Ag", "4c", 0.2456, 0, 0.1659], ["Ag", "4c", 0.2507, 0, 0.6679], ["Ag", "4d", 0, 0.2489, 0.7502], ["Ag", "4e", 0.5, 0.2485, 0.0817], ["Ag", "8f", 0.2475, 0.2469, 0.918], ["Ga", "2b", 0.5, 0, 0.8305], ["Sn", "2b", 0.5, 0, 0.3319]]}}, "notes_on_the_results": {"notes": ["No lower state came from starting with parallel spins."]}, "run_times": {"relaxation_and_ground_state": ["The learned potential PET-MAD, first guess at the structure, which DFT may not use (16 atoms): 12 s on 4 vCPUs (Intel Xeon).", "r²SCAN single point, 2 runs (16 atoms): 49 s (120 k-points, light settings) and 50 s (32 k-points, spin-polarised) on 4 vCPUs (Intel Xeon).", "r²SCAN single point, 3 runs (16 atoms): from 22 s (120 k-points, spin-polarised, light settings) to 54 s (864 k-points) on 16 vCPUs (Intel Xeon), summing to 99 s.", "r²SCAN relaxation, 2 runs (16 atoms): 31 s (144 k-points, 5 steps) and 94 s (864 k-points, 6 steps) on 16 vCPUs (Intel Xeon).", "r²SCAN single point with band energies (16 atoms, 180 k-points, bands at 178 k-points): 54 s on 16 vCPUs (Intel Xeon).", "r²SCAN single point with density of states (16 atoms, 75 k-points, 600-point k-mesh for the density of states): 26 s on 16 vCPUs (Intel Xeon).", "r²SCAN+SOC single point with density of states (16 atoms, 75 k-points, 600-point k-mesh for the density of states): 67 s on 16 vCPUs (AMD EPYC).", "Together these used 1.8 vCPU-hours."]}}